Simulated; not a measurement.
{"formula": "BiOCl", "space_group": "P4/nmm", "property": "the optical frequencies, with the atoms that move in each", "method": {"name": "lattice dynamics at Γ, starting from the crystal as relaxed in PBE", "program": "our DFT code", "run_in": "PBE", "as_run": ["Our DFT code calculated the vibrations at Γ by perturbation theory in PBE, for the relaxed crystal."], "in_general": "The harmonic frequencies at the zone centre of the primitive cell are calculated in the ground state's own method and magnetic order, for a metal or an insulator. They leave out the longitudinal shift, anharmonicity and the rest of the zone, so they can't show that a crystal is stable. Against 15 or more crystals' measurements, r²SCAN's and HSE06's highest frequency was typically 2 or 3% off, more if soft. Our DFT code gives the force constants, or VASP the forces on displaced atoms, from which our own scripts take them. The scripts impose the crystal's symmetry and the acoustic sum rule, and find the modes."}, "notes": ["Our DFT code calculated the vibrations at Γ by perturbation theory in PBE, for the relaxed crystal."], "values": {"lowest_optical_vibration_at_Γ_in_cm⁻¹": 60, "highest_vibration_at_Γ_without_the_longitudinal_shift_in_cm⁻¹": 474}, "structure": {"origin_choice": 2, "cell": {"a": 3.909, "c": 8.185}, "sites": [["Bi", "2c", 0.25, 0.25, 0.1562], ["O", "2a", 0.75, 0.25, 0], ["Cl", "2c", 0.25, 0.25, 0.6734]], "relaxed_in": "PBE", "starting_structure": "a measured one from the Crystallography Open Database"}, "notes_on_the_results": {"notes": ["Optical vibrations at Γ in cm⁻¹, each with the element that has the largest share of its kinetic energy: 60 (×2, 96% Bi), 65 (×2, 80% Cl), 105 (×2, 96% Cl), 131 (59% Bi), 137 (85% Cl), 182 (59% Cl), 275 (×2, 91% O), 376 (100% O), 433 (×2, 100% O), 474 (94% O). In a polar crystal these are the transverse frequencies.", "Each element's frequency in cm⁻¹, if one of its atoms moved in every primitive cell, all in step, with the other atoms held, as a root mean square over sites and directions: Bi 92, O 380 and Cl 118. That leaves out the forces between an atom and its own copies, the nearest 3.9 Å away, so an atom that moved alone could be far faster. The root mean square of all the frequencies at Γ, with the three acoustic ones as zero, is 236 cm⁻¹."]}, "run_times": {"this_calculation": ["Our DFT code, PBE DFPT Γ-point phonons with their ground state (6 atoms, 64 k-points): 13 s on 4 vCPUs (AMD EPYC)."]}}